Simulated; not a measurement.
{"formula": "Sn5(BF4)F9", "space_group": "P2_1/c", "property": "effective masses", "method": {"name": "r²SCAN+rVV10 without spin–orbit coupling or phonons, as the bare bands' conductivity masses, averaged over each edge's carriers at 300 K", "program": "The DFT code and BoltzTraP2 26.3.1"}, "notes": ["The layers lie in the bc plane.", "A carrier's mass is the harmonic mean over directions.", "The distance to the next band is the least at one k-point, among the states within 0.1 eV of the edge.", "A density-of-states mass gives the effective density of states at 300 K, and can lie under the conductivity mass where a band isn't parabolic.", "Coordinates of k are in the reciprocal axes of the conventional cell.", "The remaining notes are on the crystal's structure and ground state.", "The gap of a halide in r²SCAN+rVV10 is typically 25 to 35% too narrow, by our tests."], "caution": "Some of these results are doubtful; see the notes after them.", "structure": {"cell": {"a": 13.453, "b": 7.546, "c": 13.801, "beta": 119.36}, "sites": [["Sn", "4e", 0.0517, 0.109, 0.3423], ["Sn", "4e", 0.1251, 0.5961, 0.5054], ["Sn", "4e", 0.2348, 0.084, 0.6811], ["Sn", "4e", 0.2982, 0.6096, 0.8183], ["Sn", "4e", 0.3791, 0.16, 0.9984], ["B", "4e", 0.4237, 0.6989, 0.1328], ["F", "4e", 0.0132, 0.1396, 0.9541], ["F", "4e", 0.078, 0.0908, 0.6834], ["F", "4e", 0.1179, 0.0162, 0.5026], ["F", "4e", 0.1452, 0.6229, 0.8242], ["F", "4e", 0.1934, 0.0307, 0.1639], ["F", "4e", 0.2017, 0.6952, 0.176], ["F", "4e", 0.2266, 0.1545, 0.0014], ["F", "4e", 0.2713, 0.1677, 0.3666], ["F", "4e", 0.3038, 0.5249, 0.3711], ["F", "4e", 0.3645, 0.6373, 0.6088], ["F", "4e", 0.3555, 0.5749, 0.0509], ["F", "4e", 0.445, 0.6388, 0.2362], ["F", "4e", 0.4741, 0.2244, 0.3688]], "relaxed_in": "r²SCAN+rVV10", "starting_structure": "a calculated one from the Materials Project"}, "values": {"electron_mass_mₑ": 4.8, "electron_masses_by_direction_mₑ": {"at 9° from c": 2.7, "along b": 7.4, "at 9° from the normal to the bc plane": 7.8}, "electron_mass_within_layers_mₑ": 4.0, "electron_density_of_states_mass_mₑ": 6.5, "effective_density_of_conduction_states_at_300_K_per_cm3": 4.1e+20, "conduction_bottom_at": "near k = (0.22, 0.04, 0.19)", "distance_to_the_next_conduction_band_eV": 0.0, "hole_mass_mₑ": 18, "hole_masses_by_direction_mₑ": {"at 5° from the normal to the bc plane": 10, "at 5° from c": 25, "along b": 37}, "hole_mass_within_layers_mₑ": 29, "hole_density_of_states_mass_mₑ": 13, "effective_density_of_valence_states_at_300_K_per_cm3": 1.2e+21, "valence_top_at": "near k = (0.1, 0.03, −0.32)", "distance_to_the_next_valence_band_eV": 0.0}, "ground_state": {"method": "r²SCAN+rVV10", "program": "dft", "energy_above_hull_meV_per_atom": 0, "magnetic_order": "none"}, "notes_on_the_results": {"notes": ["A check of the slopes at some points suggests that the interpolation makes the holes about 8% too heavy.", "The remaining notes are on the crystal's structure and ground state.", "The crystal's relaxation moved far from the starting structure."], "on_the_method": {"known_error": "We have no test on bands as narrow as its electrons' and holes', whose masses depend strongly on the functional, and whose real carriers often hop as small polarons."}}, "run_times": {"this_property": ["r²SCAN+rVV10 single point with band energies, 7 runs (76 atoms, 9 k-points): from 13 s (bands at 2 k-points) to 6.4 min (bands at 320 k-points) on 16 vCPUs (AMD EPYC), summing to 20 min.", "BoltzTraP2, band interpolation and Boltzmann transport (76 atoms, 16 bands, 382 irreducible k-points): 10 s on 4 vCPUs (AMD EPYC).", "Together these used 5.2 vCPU-hours."]}}